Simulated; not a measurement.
{"formula": "La3InAl", "space_group": "Cmcm", "property": "electric field gradients and quadrupole couplings", "method": {"name": "r²SCAN", "program": "dft", "known_error": "In our tests on 74 crystals, none a known magnet or with a U, 83 quadrupole couplings lay typically 10% from the measured ones, but small ones can be far off, and in four salts with nearly degenerate d orbitals Fe's Mössbauer splittings were mostly 1.6 to 3 times too large."}, "notes": ["The gradients are for atoms at rest. Vzz is the tensor's principal value of largest size. A coupling is the size of eQVzz/h, for the isotope's tabulated quadrupole moment Q (Stone, IAEA, INDC(NDS)-0833, 2021). A site's number counts its element's sites in the structure's order.", "Spin–orbit coupling is left out, which can move the gradients at and beside In. In our tests it moved some heavy elements' by next to nothing, and Bi's in Bi₂Se₃ by over half.", "At La1, La2, La3 and In, a coarser mesh of k-points may change the gradient by up to a quarter, or by 0.04 × 10²¹ V/m² where it is small.", "The gradients are those of the magnetic state, whose order, uneven filling of the orbitals or slight distortion can give a site a gradient or an asymmetry that the structure's symmetry forbids. Where it makes a site's atoms differ, the largest is given. An NQR line leaves out the hyperfine field of that order, which would split it.", "The remaining notes are on the crystal's structure and ground state.", "r²SCAN can give a metal moments that are too large, or that the real one lacks, and can choose the wrong order."], "caution": "Some of these results are doubtful; see the notes after them.", "structure": {"cell": {"a": 5.634, "b": 19.764, "c": 5.646}, "sites": [["La", "4c", 0, 0.0617, 0.25], ["La", "4c", 0, 0.2495, 0.25], ["La", "4c", 0, 0.4357, 0.25], ["In", "4c", 0, 0.6538, 0.25], ["Al", "4c", 0, 0.8466, 0.25]], "relaxed_in": "r²SCAN", "starting_structure": "a calculated one from the Alexandria database"}, "values": {"sites": {"La1": {"Vzz_1e21_V_per_m2": 3.99, "asymmetry": 0.49, "isotope": "139La", "quadrupole_coupling_size_MHz": 19.9, "highest_NQR_line_MHz": 4.16}, "La2": {"Vzz_1e21_V_per_m2": 6.29, "asymmetry": 0.0, "isotope": "139La", "quadrupole_coupling_size_MHz": 31.3, "highest_NQR_line_MHz": 6.71}, "La3": {"Vzz_1e21_V_per_m2": 6.72, "asymmetry": 0.3, "isotope": "139La", "quadrupole_coupling_size_MHz": 33.5, "highest_NQR_line_MHz": 7.11}, "In": {"Vzz_1e21_V_per_m2": -2.09, "asymmetry": 0.05, "isotope": "115In", "quadrupole_coupling_size_MHz": 39.0, "highest_NQR_line_MHz": 6.5}, "Al": {"Vzz_1e21_V_per_m2": -0.12, "asymmetry": 0.36, "Vzz_axis": "along b", "isotope": "27Al", "quadrupole_coupling_size_MHz": 0.431, "highest_NQR_line_MHz": 0.126}}}, "ground_state": {"method": "r²SCAN", "program": "dft", "energy_above_hull_meV_per_atom": 92, "magnetic_order": "antiferromagnetic"}, "notes_on_the_results": {"notes": ["At Al, a coarser mesh of k-points changes the gradient by 11%.", "By Löwdin's projections, Al's p orbital along the axis of Vzz holds 0.74 electrons, and the two across it 0.70 each on average. These counts move charge from anions to cations, so they compare only between sites with like neighbours, and to about 0.03 electron. In our tests an imbalance of under 0.2 electron followed the gradient poorly."]}, "run_times": {"this_property": ["r²SCAN single point with electric field gradients, 3 runs (20 atoms, spin-polarised): from 91 s (144 k-points) to 5.3 min (288 k-points) on 16 vCPUs, summing to 8.5 min.", "r²SCAN single point (20 atoms, 192 k-points, spin-polarised): 2.0 min on 16 vCPUs (AMD EPYC).", "Together these used 2.8 vCPU-hours."]}}